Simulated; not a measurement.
{"formula": "Li4Pa3Se8", "space_group": "R-3m", "property": "magnetic ground state among collinear orders", "method": {"name": "r²SCAN+rVV10", "program": "dft", "known_error": "On compounds of Ce, Yb and the actinides in our tests, it told rightly whether a magnet has a net moment or is an antiferromagnet in 29 of 41, and gave moments to 30 of 43 that have no magnetic order. Its competing phases and elements may have used any of our builds. Put on one zero, their energies agreed within 0.13 meV per atom in nine of ten, but about one magnetic run in fifty ended in another state."}, "notes": ["The moments are spins alone, and a site's is that within a sphere whose radius is about 0.4 of its atom's shortest bond.", "The values with spin–orbit coupling rest on a further run, with no atom moved and the spins started along c. All the others leave it out.", "Few compounds of Pa have been made, so a missing competing phase is likelier than usual.", "A partly filled 5f shell has several states in r²SCAN, and a calculation can end in one that is up to 0.1 eV per atom above the lowest, with another gap and another ranking of the magnetic orders.", "The moments on protactinium are the spins alone, without the orbital moment, which opposes the spin and is usually as large or larger. The real moments on protactinium, and their order, may be quite different, or they may vanish.", "The fillings of the 5f orbitals in these states weren't compared, so some of the difference between them may not be a coupling of the spins.", "r²SCAN puts the filled 5f levels of protactinium too high and the empty ones too low, so the real gap may be much wider than r²SCAN's.", "With spin–orbit coupling a gap in r²SCAN+rVV10 is usually too narrow, so it needn't be nearer the real one than the gap without."], "caution": "Some of these results are doubtful; see the notes after them.", "structure": {"cell": {"a": 8.251, "c": 20.322}, "sites": [["Li", "3a", 0, 0, 0], ["Li", "3b", 0, 0, 0.5], ["Li", "6c", 0, 0, 0.3675], ["Pa", "9d", 0.5, 0, 0.5], ["Se", "6c", 0, 0, 0.2456], ["Se", "18h", 0.1642, 0.8358, 0.0879]], "relaxed_in": "r²SCAN+rVV10", "starting_structure": "a calculated one from the Alexandria database"}, "values": {"magnetic_order": "antiferromagnetic", "kind_of_order_is_decided_in_this_method": false, "net_moment_μB_per_formula_unit": 0.0, "site_moments_μB": {"Pa": [0.96, -0.96]}, "with_spin_orbit": {"sizes_of_spin_moments_μB": {"Pa": 0.87}}, "without_it_on_the_same_k_points": {"sizes_of_spin_moments_μB": {"Pa": 0.96}}, "list_of_orders": [{"order": "the ground state's order (spins opposed in 2/3 of the Pa–Pa pairs at 4.09 Å, 1/3 at 7.09 Å and 1/3 at 7.19 Å)", "energy_meV_per_magnetic_atom": -37}, {"order": "spins opposed in 2/3 of the Pa–Pa pairs at 4.09 Å, 2/3 at 7.09 Å and 1/3 at 7.19 Å", "energy_meV_per_magnetic_atom": -36}, {"order": "spins opposed in 2/3 of the Pa–Pa pairs at 4.09 Å, 2/3 at 7.09 Å and 2/3 at 7.19 Å", "energy_meV_per_magnetic_atom": -36}, {"order": "parallel spins", "energy_meV_per_magnetic_atom": 0}]}, "ground_state": {"method": "r²SCAN+rVV10", "program": "dft", "energy_above_hull_meV_per_atom": 71}, "notes_on_the_results": {"notes": ["By their coarse meshes of k-points, the list's energies can be several meV off.", "The magnetic order is undecided, since the lowest states are too close to rank with confidence. One of them has a net moment of 1.0 μB per formula unit, and the values are for another. Spins are opposed in 2/3 of the Pa–Pa pairs at 4.13 Å. The spins form (110) layers 2.1 Å apart, two up and two down.", "This is the lowest state found from six collinear starts. The list's distances and energies, per Pa, are from rougher runs with fewer k-points, on the structure relaxed from parallel spins. With the two compared states relaxed and with the full k-points, this state lies 45 meV per Pa below parallel spins. The gap depends on the order: in r²SCAN+rVV10 and on the same k-points, another state, with a net moment of 1.0 μB per formula unit, has a gap that is 0.09 eV narrower. The list leaves out further states, from +0.2 up.", "The ground state's band edges weren't searched for again with spin–orbit coupling, so its gap with that may be too wide."]}}